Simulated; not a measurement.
{"formula": "ZnGa5Al4", "space_group": "C2/m", "property": "relaxed structure and formation energy", "method": {"name": "r²SCAN", "program": "dft", "known_error": "On alloys and other crystals with few anions or none in our tests, it missed measured formation enthalpies by 0.05 eV per atom and volumes by 1.5% on average. Its competing phases and elements may have used any of our builds. Put on one zero, their energies agreed within 0.13 meV per atom in nine of ten, but about one magnetic run in fifty ended in another state."}, "notes": ["The hull is built from a list of measured and predicted phases of these elements, in the same method. Most of those were relaxed by a learned potential and then loosely by DFT, which in a few left the potential's cell as it was.", "The states at the Fermi level are averaged over about 0.1 eV.", "A label such as Ga1 counts that element's sites, in the structure's order.", "The formation energy is relative to hcp Zn, α-Ga and fcc Al.", "Our list of phases has no other structure of this formula, so none was compared."], "structure": {"cell": {"a": 13.961, "b": 3.899, "c": 7.718, "beta": 122.05}, "sites": [["Zn", "2a", 0, 0, 0], ["Ga", "2c", 0, 0, 0.5], ["Ga", "4i", 0.3264, 0, 0.3586], ["Ga", "4i", 0.3292, 0, 0.8092], ["Al", "4i", 0.1643, 0, 0.915], ["Al", "4i", 0.4975, 0, 0.7491]], "relaxed_in": "r²SCAN", "before_relaxation": {"source": "a calculated one from the Alexandria database", "space_group": "P-1", "cell": {"a": 4.138, "b": 7.198, "c": 7.342, "alpha": 61.95, "beta": 74.17, "gamma": 75.03}, "sites": [["Zn", "1a", 0, 0, 0], ["Ga", "1g", 0, 0.5, 0.5], ["Ga", "2i", 0.3206, 0.6189, 0.7253], ["Ga", "2i", 0.3263, 0.2289, 0.1226], ["Al", "2i", 0.1786, 0.0699, 0.5821], ["Al", "2i", 0.4728, 0.7772, 0.2617]]}}, "values": {"formation_energy_eV_per_atom": 0.111, "energy_above_hull_meV_per_atom": 111, "cohesive_energy_eV_per_atom": 2.89, "band_gap_eV": 0.0, "states_at_fermi_level_per_eV_per_atom": 0.36, "unenhanced_sommerfeld_coefficient_mJ_per_K2_per_mol_of_atoms": 0.86, "density_g_per_cm3": 4.87, "volume_Å3_per_atom": 17.8, "magnetic_order": "none", "dimensions_of_bonding": 3, "is_polar": false, "nearest_neighbours_Å": {"Ga–Al": 2.63, "Zn–Al": 2.7}, "neighbours": {"Zn": "6 Al (2 at 2.70 and 4 at 2.73 Å) and 4 Ga at 2.82 Å", "Ga1": "6 Al (4 at 2.75 and 2 at 2.78 Å) and 4 Ga at 2.84 Å", "Ga2": "5 Al at 2.67 to 2.98 Å and 4 Ga (2 at 2.69 and 2 at 2.84 Å)", "Ga3": "5 Al at 2.63 to 2.95 Å, 2 Ga at 2.69 Å and 2 Zn at 2.82 Å", "Al1": "1 Zn at 2.70 Å, 4 Al (2 at 2.77 and 2 at 2.81 Å) and 7 Ga at 2.78 to 2.94 Å [cuboctahedron]", "Al2": "6 Ga at 2.63 to 2.98 Å, 2 Zn at 2.73 Å and 2 Al at 2.77 Å"}, "shortest_distances_of_other_pairs_Å": {"Zn–Zn": 3.9}, "lowest_mixture_of_other_formulas": [{"formula": "Ga", "share_of_atoms": 0.5}, {"formula": "Al", "share_of_atoms": 0.4}, {"formula": "Zn", "share_of_atoms": 0.1}], "energy_above_that_mixture_meV_per_atom": 111}, "notes_on_the_results": {"notes": ["DFT reaches this structure both by itself and after a learned potential has taken the relaxation's first steps. No distortion of lower symmetry was looked for, except any that an order of spins or orbitals brings, so the crystal may be unstable against one.", "The crystal's relaxation began in space group P-1 with 10 atoms in the primitive cell, and ended within 0.03 Å of the higher symmetry of space group C2/m.", "No moments survive from a start with parallel spins."]}, "run_times": {"relaxation_and_ground_state": ["The learned potential PET-MAD, first guess at the structure, which DFT may not use (10 atoms): 9 s on 4 vCPUs (Intel Xeon).", "r²SCAN single point, 2 runs (10 atoms, 60 k-points, spin-polarised): 13 to 14 s each on 4 vCPUs (AMD EPYC).", "r²SCAN single point, 2 runs (10 atoms, 210 k-points, light settings): 5 s and 9 s (spin-polarised) on 16 vCPUs (AMD EPYC).", "r²SCAN relaxation, 7 runs (10 atoms): from 6 s (96 k-points, 8 steps) to 40 s (560 k-points, 6 steps) on 16 vCPUs (AMD EPYC), summing to 2.4 min.", "r²SCAN single point with band energies (10 atoms, 288 k-points, bands at 679 k-points): 19 s on 16 vCPUs (AMD EPYC).", "Together these used 50 vCPU-minutes."]}}